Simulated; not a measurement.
{"formula": "MgS", "space_group": "Fm-3m", "property": "the elastic constants, and the bulk, shear and Young's moduli", "method": {"name": "small strains, starting from the crystal as relaxed in revTPSS", "program": "VASP 6.6.1", "run_in": "revTPSS", "as_run": ["VASP strained the relaxed crystal, in revTPSS."], "in_general": "The cell is strained slightly along each independent direction, its atoms are relaxed, and the elastic constants are read from the stresses, in the ground state's own method and magnetic order. The moduli are Hill's means for a dense polycrystal at 0 K. They say how a perfect crystal gives at first, and nothing of when it yields or breaks. Our DFT code, VASP or ABINIT gives the forces and stresses, and our own scripts fit the constants to them. Outside our DFT code they also relax the atoms, and they correct VASP's stress for its cutoff."}, "notes": ["VASP strained the relaxed crystal, in revTPSS."], "values": {"bulk_modulus_in_GPa": 77, "shear_modulus_in_GPa": 55, "Young's_modulus_in_GPa": 133}, "structure": {"cell": {"a": 5.214}, "sites": [["Mg", "4a", 0, 0, 0], ["S", "4b", 0.5, 0.5, 0.5]], "relaxed_in": "revTPSS", "starting_structure": "a measured one from the Crystallography Open Database"}, "notes_on_the_results": {"notes": ["Elastic constants in GPa (atoms relaxed under strains of about 1%): C₁₁ = 150, C₁₂ = 40.5, C₄₄ = 55.2.", "A polycrystal, by Hill's mean: bulk modulus 77.1 GPa, shear modulus 55.1 GPa, Young's modulus 133 GPa, Poisson's ratio 0.21."]}, "run_times": {"this_calculation": ["The learned potential PET-OMat, finite-difference Hessian to precondition DFT's relaxation, 2 runs (2 atoms): 1 to 2 s each on 4 vCPUs (AMD EPYC).", "VASP, revTPSS relaxation in a fixed cell for the elastic constants, 2 runs (2 atoms, 8×8×8 k-mesh, 1 step): 24 to 31 s each on 4 vCPUs (Intel Xeon).", "Together these used 3.9 vCPU-minutes."]}}